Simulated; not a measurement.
{"formula": "FeNi3", "space_group": "Pm-3m", "property": "dilute substitutional solute", "of": {"solute": "Al"}, "method": {"name": "r²SCAN supercell, relaxed in a fixed cell and corrected for its strain", "program": "dft", "known_error": "In pure non-magnetic metals, plain r²SCAN missed 22 measured heats of solution by 0.13 eV on average and up to 0.5, 32 changes of volume by 0.6 Å³ and up to 3.8, with transition metals' the worst, and 18 bindings with a vacancy by 0.07 eV and up to 0.2, and all three heats at saturation were 0.3 to 0.7 eV too high; no compound was checked; no magnet was checked in this functional."}, "notes": ["One atom of Al took the place of one of Fe or Ni in a ferromagnetic supercell of 64 atoms that repeats every 9.9 Å, and the atoms were relaxed in the fixed cell. Each of two unlike sites was calculated.", "No site between the atoms was calculated. Each relaxation kept its starting symmetry, so a lower form with less would have been missed. Zero-point motion and the entropy of vibrations are left out.", "The remaining notes are on the crystal's structure and ground state.", "r²SCAN can give a metal moments that are too large, or that the real one lacks, and can choose the wrong order."], "values": {"replaces": "Fe", "heat_of_solution_from_its_element_eV": -1.62, "chemical_potential_of_the_replaced_atom_for_that_heat_from_its_element_eV": -0.51, "heat_of_solution_at_saturation_eV": 0.07, "change_of_volume_Å3_per_solute_atom": 0.5}, "structure": {"cell": {"a": 3.514}, "sites": [["Fe", "1a", 0, 0, 0], ["Ni", "3c", 0, 0.5, 0.5]], "relaxed_in": "r²SCAN", "starting_structure": "a measured one from the Crystallography Open Database"}, "ground_state": {"method": "r²SCAN", "program": "dft", "energy_above_hull_meV_per_atom": 0, "magnetic_order": "ferromagnetic"}, "notes_on_the_results": {"notes": ["Its heat of solution on Fe is −1.62 eV, counted from fcc Al (space group Fm-3m), so dissolving it gives off heat. That is for the growth of the host that favours the solute most, with a chemical potential, counted from the element at 0 K, of −0.51 eV for Fe, in equilibrium with solid FeNi₈ from Alexandria. It would be −0.70 eV on Ni, in the growth that favours each. At saturation the heat on Fe is 0.07 eV, with chemical potentials, counted from the elements at 0 K, of −1.24 eV for Al and −0.05 eV for Fe, in equilibrium with solid Fe₃Ni₁₂Al from Alexandria. The higher that is, the less dissolves.", "Relaxing moves the nearest atoms: 12 Ni by 0.02 Å outwards on average. By the cell's stress and the host's bulk modulus, each atom of Al would swell the crystal by 0.5 Å³, or 5% of a mean atom's volume. The Al has next to no moment. It changes the crystal's net moment by −4.28 μB."]}, "run_times": {"this_property": ["Choice of a supercell: 2 s on 16 vCPUs (Intel Xeon).", "r²SCAN single point, 3 runs (4 atoms, 3,456 k-points, spin-polarised): 9 to 12 s each on 4 vCPUs (AMD EPYC), summing to 31 s.", "r²SCAN single point, 2 runs (64 atoms, 6×6×6 k-mesh, spin-polarised): 1.8 to 3.2 min each on 16 vCPUs (AMD EPYC).", "r²SCAN relaxation in a fixed cell, 4 runs (64 atoms, 3×3×3 k-mesh, spin-polarised): from 38 s (2 steps) to 60 s (4 steps) on 16 vCPUs (AMD EPYC), summing to 3.2 min.", "Together these used 2.2 vCPU-hours.", "Its runs, timed or not, include those on the perfect crystal, but not any shared ones behind its elements' energies and its competing phases."]}}